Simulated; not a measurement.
{"formula": "Be2Si2AsP3", "space_group": "C2", "property": "point defect", "of": {"defect": "O on As's site"}, "method": {"name": "HSE06 supercell at one k-point, with the atoms held where r²SCAN left them after a search in PBEsol, and corrected for its size", "program": "VASP 6.6.1, with our DFT code for the band gap and the permittivities, and pydefect 0.10.1 for the correction", "known_error": "Twenty donors' levels were 0.13 eV from measured ones on average, but the eight deeper than 0.1 eV were 0.3 off and the worst 1.2."}, "notes": ["Charges from +1 to −1 were calculated, in a supercell of 48 atoms whose images lie 9.7 Å apart. There, at one mean-value k-point, away from Γ, VASP relaxed eleven defect structures with PBEsol, and then, with r²SCAN, the best at each charge that the defect held. A relaxation stops, often at its first step in the second functional, once it is predicted to gain under 4 meV more in the first or 8 meV in the second, and that gain is counted. One that runs out of steps may have up to 50 meV left. The size correction (after Kumagai and Oba) uses a static permittivity of 9.9 to 10.3 by axis.", "Only the nearest neighbours are listed, so longer bonds may be left out.", "The remaining notes are on the crystal's structure and ground state.", "The gap in r²SCAN is typically 20 to 30% too narrow, by our tests."], "structure": {"cell": {"a": 11.519, "b": 5.168, "c": 5.174, "beta": 116.53}, "sites": [["Be", "4c", 0.128, 0, 0.8702], ["Si", "4c", 0.1268, 0.4867, 0.3824], ["As", "2a", 0, 0.761, 0], ["P", "2b", 0, 0.2283, 0.5], ["P", "4c", 0.25, 0.2424, 0.2379]], "relaxed_in": "r²SCAN", "starting_structure": "a calculated one from the Open Quantum Materials Database"}, "values": {"host_band_gap_eV": 1.68, "stable_charges": [1, -1], "further_charges_may_be_stable": true, "transition_levels": [{"charges": "+1/-1", "above_valence_band_eV": 1.43, "below_conduction_band_eV": 0.25}]}, "ground_state": {"method": "r²SCAN", "program": "our DFT code", "energy_above_hull_meV_per_atom": 4, "magnetic_order": "none"}, "notes_on_the_results": {"notes": ["VASP then ran HSE06 on three of the defect's structures and on the perfect cell, with the atoms held. Those are the states that were stable in r²SCAN or might become so, and the hybrid hasn't tested any other charge. The valence-band top is the perfect cell's highest level, moved by r²SCAN's step from its k-point to the true top, and the gap of 1.7 eV is HSE06's by our DFT code.", "As the Fermi level rises through the gap, the defect's charge goes from +1 to −1. (+1/−1) lies 1.43 eV above the valence-band top and 0.25 eV below the conduction-band bottom. It takes more than one electron at once, but there the charge 0 lies 0.01 eV higher, so near that a negative U isn't shown.", "Counting from the valence-band top, the study from r²SCAN's energies, in the same gap, has (+1/0) at 1.34 eV; (0/−1) at 1.45 eV.", "At a charge of +1, it has 2 Si at 1.71 Å, where As had 2 Be at 2.24 Å and 2 Si at 2.34 Å (of which 2 Be are now 3.06 to 3.09 Å away), and lies 0.8 Å off the site. At a charge of −1, it has 2 Be at 1.69 Å and 1 Si at 1.74 Å, where As had 2 Be at 2.24 Å and 2 Si at 2.34 Å (of which 1 Si is now 2.93 Å away), and lies 0.7 Å off the site."]}, "run_times": {"this_property": ["Our DFT code, r²SCAN single point (8 atoms, 75 k-points): 9 s on 4 vCPUs (AMD EPYC).", "Our DFT code, HSE06 single point with band energies (8 atoms, 128 k-points, bands at 1 k-point): 62 s on 16 vCPUs (AMD EPYC).", "Our DFT code, r²SCAN single point with band energies (8 atoms, 128 k-points, bands at 4 k-points): 11 s on 4 vCPUs (AMD EPYC).", "Our DFT code, r²SCAN DFPT Γ-point phonons, permittivity and Born charges with their ground state (8 atoms, 144 k-points, 9×9×9 k-mesh for the density and further k-points of its own for the field's response): 47 s on 16 vCPUs (AMD EPYC).", "pydefect, finite-size charge corrections, 12 runs: 2 to 4 s each on 4 vCPUs (AMD EPYC), summing to 33 s.", "Its runs, timed or not, include those on the perfect crystal, and the semilocal search for the defect's structures."]}}